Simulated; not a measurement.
{"formula": "Ca2Pd4AgSn3", "space_group": "P-4m2", "property": "optical response and colour of a metal", "method": {"name": "r²SCAN", "program": "dft", "known_error": "In our tests on 21 metals, its reflectance near 633 nm missed the measured one by 4 percentage points in the median, but by 19 to 28 in copper, TiN and AuAl₂, and in an earlier test by 38 in VN."}, "notes": ["The spectrum is that of independent particles, without local fields or spin–orbit coupling. The free electrons' damping isn't calculated, but taken as 0.1 eV. The transitions between bands are smeared by 0.1 eV, and their lifetimes, which would smooth peaks and dips, are left out.", "A reflectance is a flat surface's at normal incidence, and the colour is that of its mirror reflection in daylight. They and ε are means over polarisations. The film is free-standing and has that mean ε, and the sunlight is AM1.5G. The sphere is far smaller than the wavelength, and a value for a range is a mean over photon energy.", "The lowest plasmon is taken as the first energy at which ε₁ rises through zero with an ε₂ under 2, or under 5 if that zero is sharp. The strongest peak of energy loss can lie far higher. Over 8 eV ε₁ often grazes zero, so the plasmon can be many eV wide, and another zero could have counted. Its energy hasn't been tested against measurement."], "values": {"unscreened_plasma_energy_of_free_electrons_eV": 5.04, "least_unscreened_plasma_energy_over_polarisations_eV": 4.07, "polarisation_of_plasmon_and_onset": "across c", "lowest_plasmon_eV": 11.08, "interband_onset_eV": null, "reflectance_percent": {"450 nm": 46, "550 nm": 61, "633 nm": 69, "650 nm": 70}, "permittivity_at_633_nm": {"ε1": -10, "ε2": 9.0}, "interband_ε2": {"0.5 eV": 73, "0.75 eV": 47, "1 eV": 27, "1.25 eV": 26, "1.5 eV": 14, "2 eV": 8.3, "3 eV": 6.3, "5 eV": 5.3}, "plasmonic_quality_−ε1/ε2_at_633_nm": 1.1, "colour_CIELAB": {"L*": 82, "a*": 4, "b*": 15, "C*": 16}, "sunlight_absorbed_by_an_opaque_piece_percent": 32, "daylight_through_a_10_nm_film_percent": 48, "width_of_hyperbolic_range_eV": 0.0, "absorption_of_a_small_sphere_in_water_um2_per_um3": {"400 to 700 nm": 34, "700 to 1350 nm": 4.6}, "mean_interband_ε2_from_800_to_2500_nm": 35}, "structure": {"cell": {"a": 4.381, "c": 11.318}, "sites": [["Ca", "2g", 0, 0.5, 0.2562], ["Pd", "1a", 0, 0, 0], ["Pd", "1b", 0.5, 0.5, 0], ["Pd", "2g", 0, 0.5, 0.642], ["Ag", "1c", 0.5, 0.5, 0.5], ["Sn", "1d", 0, 0, 0.5], ["Sn", "2g", 0, 0.5, 0.8699]], "relaxed_in": "r²SCAN", "starting_structure": "a calculated one from the Alexandria database"}, "ground_state": {"method": "r²SCAN", "program": "dft", "energy_above_hull_meV_per_atom": 49, "magnetic_order": "none"}, "notes_on_the_results": {"notes": ["The free electrons' plasma energy is 5.04 eV (5.5 across c and 4.1 along c). The plasmon is given for light polarised across c, where the crystal conducts best. That polarisation's ε₁ first rises through zero at 4.42 eV, but with an ε₂ of 5.1 that is too damped to count as a plasmon. The lowest zero that is sharp, or has little loss, is the plasmon at 11.08 eV.", "For light polarised across c, the ε₂ of the transitions between bands is already over 1 at 0.3 eV, the lowest energy that is looked at, so no onset is given. A clear window, in which it stays under 1 just above the plasmon, is looked for only where the plasmon lies under 5 eV.", "At 633 nm, by axis, ε is −8.7 + 10i across c and −13 + 6.9i along c. Depending on the polarisation, it reflects 65% across c and 78% along c, a contrast of 13 points.", "The absorption of a small sphere of it in water has no strong, clear peak between 0.5 and 5 eV, but rises to 77 μm² per μm³ by 5 eV. The sphere's plasmon needs ε₁ near −3.5 and a small ε₂.", "From 3.25 eV to 4.04 eV, ε₁ is negative for one polarisation and positive for another, and that is the widest of several such stretches. But to count as hyperbolic it has to be larger in size than ε₂ in both, and no such range is 0.05 eV wide. Within that stretch it comes nearest at 3.48 eV, where ε is −1.1 + 5.7i across c and 0.84 + 6.4i along c."]}, "run_times": {"this_property": ["r²SCAN single point with independent-particle optics (10 atoms, 294 k-points, 147-point k-mesh for the optics, 173 bands, k·p interpolation between the k-points): 2.9 min on 4 vCPUs (Intel Xeon)."]}}